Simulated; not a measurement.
{"formula": "Cu3Au", "space_group": "P6_3/mmc", "property": "plasma frequency and Fermi velocity", "method": {"name": "r²SCAN", "program": "The DFT code and BoltzTraP2 26.3.1", "known_error": "In our tests on 28 metals, its plasma frequencies missed the measured ones by 13% in the median and were mostly too high, most of all in the magnets Fe and FeSn, at 1.7 and 2.6 times the measured."}, "notes": ["BoltzTraP2 interpolated the bands from 2640 irreducible k-points. The sums over the Fermi surface are at 300 K, without spin–orbit coupling. The plasma frequency is Drude's, unscreened. All electrons are taken to have one mean free path λ, which isn't calculated. Correlations that make electrons heavier are left out."], "values": {"plasma_frequency_eV": 7.67, "rms_fermi_velocity_1e5_m_per_s": 9.71, "resistivity_times_mean_free_path_1e-16_ohm_m2": 8.59, "lowest_plasma_frequency_eV": 7.22, "highest_plasma_frequency_eV": 8.5, "resistivity_times_mean_free_path_along_best_axis_1e-16_ohm_m2": 7.66, "resistivity_times_mean_free_path_along_worst_axis_1e-16_ohm_m2": 9.15}, "structure": {"cell": {"a": 5.286, "c": 4.303}, "sites": [["Cu", "6h", 0.839, 0.678, 0.25], ["Au", "2c", "1/3", "2/3", 0.25]], "relaxed_in": "r²SCAN", "starting_structure": "a calculated one from the Alexandria database"}, "ground_state": {"method": "r²SCAN", "program": "dft", "energy_above_hull_meV_per_atom": 8, "magnetic_order": "none"}, "notes_on_the_results": {"notes": ["The plasma frequency is 7.22 eV in the ab plane and 8.50 along c, with a root mean square of 7.67. On their own k-mesh, these sums have 0.31 states per eV and atom at the Fermi level.", "The resistivity times λ is 9.15 × 10⁻¹⁶ Ω m² in the ab plane and 7.66 along c, with a harmonic mean of 8.59.", "The remaining notes are on the crystal's structure and ground state.", "The crystal lies 8 meV per atom above another structure of this formula, a measured one (COD 9013496) in space group Pm-3m."]}, "run_times": {"this_property": ["r²SCAN single point with band energies, 2 runs (8 atoms, 576 k-points): 18 s (bands at 72 k-points) and 27 s (bands at 160 k-points) on 4 vCPUs (Intel Xeon).", "r²SCAN single point with band energies, 10 runs (8 atoms, 576 k-points): from 10 s (bands at 396 k-points) to 23 s (bands at 880 k-points) on 16 vCPUs (Intel Xeon), summing to 2.6 min.", "BoltzTraP2, band interpolation and Boltzmann transport, 5 runs (8 atoms): from 7 s (4 bands, 72 irreducible k-points) to 57 s (6 bands, 2,640 irreducible k-points) on 4 vCPUs (AMD EPYC), summing to 95 s.", "Together these used 51 vCPU-minutes."]}}